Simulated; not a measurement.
{"formula": "CuFeF6", "space_group": "Fm-3m", "property": "electronic permittivity and Born charges", "method": {"name": "HSE06 perturbation theory, with the ions held, on the structure from r²SCAN+U (U = 2.5 eV on Fe), in its magnetic order", "program": "dft", "known_error": "In our tests of HSE06 on 15 magnetic insulators, beside four in which it gave no value or didn't finish, the electronic permittivity was typically 6% from the measured one, and no crystal's mean error was much over 10%, except in two compounds of Eu, whose values were 20 and 51% too high."}, "notes": ["The indices and the reflectance, at normal incidence, hold well below the gap and above the vibrations, and the polarisability is by Clausius and Mossotti's relation.", "Tensors have x along a and y in the plane of a and b, and a Born tensor is that of the atom at its site's listed position, with a row for each direction of the field.", "The remaining notes are on the crystal's structure and ground state.", "r²SCAN+U can choose the wrong magnetic order, or give one to a crystal that really has none."], "caution": "Some of these results are doubtful; see the notes after them.", "structure": {"cell": {"a": 7.57}, "sites": [["Cu", "4a", 0, 0, 0], ["Fe", "4b", 0.5, 0.5, 0.5], ["F", "24e", 0.2486, 0, 0]], "relaxed_in": "r²SCAN+U (U = 2.5 eV on Fe)", "starting_structure": "a calculated one from the Alexandria database"}, "values": {"electronic_permittivity": 3.52, "refractive_index": 1.87, "principal_refractive_indices": [1.875, 1.875, 1.875], "birefringence": 0.0, "reflectance_below_the_gap": 0.093, "electronic_polarisability_Å3_per_formula_unit": 11.8, "electronic_permittivity_tensor": [[3.52, 0, 0], [0, 3.52, 0], [0, 0, 3.52]], "born_charges_e": [{"site": "Cu", "mean": 3.36}, {"site": "Fe", "mean": 4.4}, {"site": "F", "mean": -1.29, "tensor": [[-2.78, 0, 0], [0, -0.55, 0], [0, 0, -0.55]]}]}, "ground_state": {"method": "r²SCAN+U", "program": "dft", "energy_above_hull_meV_per_atom": 19, "magnetic_order": "ferrimagnetic"}, "repeats": [{"of": "the electrons' response", "report": ["Electronic permittivity: no result. "]}], "notes_on_the_results": {"notes": ["Where the gap without exact exchange is narrow or closed, as it is here, HSE06's electronic permittivity can be far off.", "The structure's stability wasn't tested in HSE06. In r²SCAN+U a vibration at Γ is imaginary, at 66i cm⁻¹.", "The remaining notes are on the crystal's structure and ground state.", "The crystal lies 19 meV per atom above another structure of this formula, one from our own calculations in space group R-3.", "The crystal has moments on Cu, which has no U, and in our tests on such compounds the gap in r²SCAN+U was typically a third of HSE06's."]}, "run_times": {"this_property": ["HSE06 single point (8 atoms, 4×4×4 k-mesh, spin-polarised): 11 s on 16 vCPUs (AMD EPYC).", "HSE06 DFPT permittivity and Born charges with their ground state (8 atoms, 4×4×4 k-mesh, further k-points of its own for the field's response, spin-polarised): 2.5 min on 16 vCPUs (AMD EPYC).", "Together these used 43 vCPU-minutes."]}}